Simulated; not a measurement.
{"formula": "Zr6FeZn5", "space_group": "Immm", "property": "orbital make-up of the electronic states", "method": {"name": "r²SCAN, with Löwdin's projections of the states", "program": "our DFT code", "known_error": "In our tests on 61 crystals, our DFT code and VASP agreed within 0.05 eV on a centre and 1 point on a share nine times in ten, but another choice of orbitals often changes a share by 10 to 60% of itself, and typically moves a centre by 0.1 eV, or by 0.3 for an early metal's d and 0.7 for a metal's p."}, "notes": ["Our DFT code projects the states on free atoms' orbitals, made orthogonal by Löwdin's method, and our own script averages over energy, so counts and shares are approximate.", "A shell's centre is the mean energy of the middle 80% of its filled states, over all its element's atoms, and its marks are the means around their 10% and 90% points. Its count includes its share of the bonds, so a formally empty shell has one too.", "In our tests against measurement (in arXiv:1505.05245 and arXiv:2007.11150), r²SCAN put the d states of Zn and Cd 1.6 to 3.2 eV too high.", "Energies are from the Fermi level, and states are counted down to −12 eV, or −17 for Zr 4d and Zn 3d. A shell may have gaps between its marks, so its centre is a mean and needn't be a level. Weight in a distant band can pull a mark far out, and the centre too.", "Densities of states are of both spins, and are converged to about 5%, except beside narrow peaks and in dips. Those at the Fermi level are averaged over about 0.1 eV, so beside a steep edge they take in its tail.", "The rest of the states lies in shells that aren't named, such as most elements' outer s, or in no orbital, as between the atoms. Most metals' empty p shells aren't projected on, so their neighbours' counts and shares take in part of that weight.", "The remaining notes are on the crystal's structure and ground state.", "r²SCAN puts the magnetic metals Cr, Fe and Co too low in energy beside many of their compounds, so one that has been made can seem unstable, most of all where that element is among its competing phases.", "r²SCAN can give a metal moments that are too large, or that the real one lacks, and can choose the wrong order."], "values": {"filled_shells": {"Zr 4d": {"electrons_per_atom": 3.4, "centre_eV": -1.76, "lower_mark_eV": -4.7, "upper_mark_eV": -0.3}, "Fe 3d": {"electrons_per_atom": 6.8, "centre_eV": -1.81, "lower_mark_eV": -2.9, "upper_mark_eV": -0.7}, "Zn 3d": {"electrons_per_atom": 9.9, "centre_eV": -7.27, "lower_mark_eV": -7.4, "upper_mark_eV": -7.1}}, "states_at_the_fermi_level_per_eV_per_atom": 0.62, "mean_states_per_eV_per_atom_in_ranges_from_the_fermi_level": {"−1.5 to 0 eV": 0.88, "−0.3 to 0 eV": 0.67, "0 to 0.3 eV": 0.53, "0 to 1.5 eV": 0.68}, "shares_at_the_fermi_level_percent": {"Zr 4d": 71, "Fe 3d": 10, "Zn 3d": 1, "the rest": 18}, "states_at_the_fermi_level_per_eV_per_atom_of_its_element": {"Zr 4d": 0.88, "Fe 3d": 0.74, "Zn 3d": 0.011}}, "structure": {"cell": {"a": 4.684, "b": 6.605, "c": 14.048}, "sites": [["Zr", "4g", 0, 0.2432, 0], ["Zr", "8l", 0, 0.2541, 0.3368], ["Fe", "2b", 0, 0.5, 0.5], ["Zn", "2c", 0.5, 0.5, 0], ["Zn", "4i", 0, 0, 0.1707], ["Zn", "4j", 0.5, 0, 0.3327]], "relaxed_in": "r²SCAN", "starting_structure": "a calculated one from the Alexandria database"}, "ground_state": {"method": "r²SCAN", "program": "our DFT code", "energy_above_hull_meV_per_atom": 35, "magnetic_order": "ferrimagnetic"}, "notes_on_the_results": {"notes": ["Within 1.5 eV of the Fermi level the density of states, per eV and atom and averaged over about 0.1 eV, is highest (1.12) at −0.80 eV. It stays above half of that from −2.48 to +0.13 eV, which reaches beyond those 1.5 eV. Within 1.5 eV of the Fermi level it is lowest (0.32) at +0.40 eV."]}, "run_times": {"this_property": ["Our DFT code, r²SCAN single point with density of states (12 atoms, 8×8×8 k-mesh, 15×15×15 k-mesh for the density of states, spin-polarised): 2.4 min on 16 vCPUs (AMD EPYC)."]}}